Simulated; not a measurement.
{"formula": "ZrSiO4", "space_group": "I4_1/amd", "property": "vacancy", "of": {"defect": "Zr vacancy", "charge": 0}, "method": {"name": "r²SCAN supercell, relaxed in a fixed cell", "program": "dft", "known_error": "In 25 pure metals the vacancy's energy was 0.3 eV from the measured one on average and up to 1.1 eV off, and five vacancies other than O's in compounds with a gap were 0.2 to 1.1 eV too low; no alloy or metallic compound was checked, and of magnetic compounds only two oxides, whose O vacancies were 0.3 and 0.9 eV too high."}, "notes": ["It is in a supercell of 96 atoms that repeats every 11.1 Å.", "In the compound the chemical potential of Zr is at most its element's, and wherever it is lower, the vacancy costs less by as much.", "Only the neutral defect was calculated, though in a crystal with a gap a charged one may cost less.", "The remaining notes are on the crystal's structure and ground state.", "The gap in r²SCAN is typically 20 to 30% too narrow, by our tests."], "caution": "Some of these results are doubtful; see the notes after them.", "structure": {"origin_choice": 2, "cell": {"a": 6.624, "c": 5.989}, "sites": [["Zr", "4a", 0, 0.75, 0.125], ["Si", "4b", 0, 0.25, 0.375], ["O", "16h", 0, 0.066, 0.1959]], "relaxed_in": "r²SCAN", "starting_structure": "a measured one from the Crystallography Open Database"}, "values": {"formation_energy_with_its_atom_put_in_its_element_eV": 19.92, "the_same_with_no_atom_moved_eV": 20.99, "element_as": "ω-Zr (space group P6/mmm, lower in r²SCAN than its usual form)", "change_of_net_moment_muB": 2.0}, "ground_state": {"method": "r²SCAN", "program": "dft", "energy_above_hull_meV_per_atom": 0, "magnetic_order": "none"}, "notes_on_the_results": {"notes": ["Relaxing moves the nearest atoms: 8 O by between 0.23 Å inwards and 0.32 Å outwards. That counts only the distance from the site, and the whole move is up to 0.84 Å. The distances that shorten by 0.4 Å or more, to under 3.6 Å, are 1 O–O from 2.85 to 1.48 Å, 1 O–Zr from 4.06 to 3.32 Å, 1 O–Si from 3.31 to 2.57 Å, 1 O–Si from 3.55 to 2.68 Å, 1 O–O from 3.37 to 2.88 Å, 1 O–O from 3.75 to 3.22 Å and 1 more, which may include new bonds.", "The crystal's gap in r²SCAN is 5.24 eV, and the vacancy leaves 2.0 empty states in it, about 0.6 eV above the valence band, and 2.0 empty states in it, about 4.1 eV above the valence band. Its filled levels lie up to about 0.2 eV above the valence band.", "Many real oxides, nitrides and halides trap a hole on one or two anions beside a cation's vacancy, and a functional without exact exchange tends to spread it. So such a vacancy's empty levels may lie much deeper in the gap, and nothing here shows that it is a shallow acceptor.", "A learned potential (PET-OMat) gave DFT its first guess. It also pushed the atoms around this vacancy to look for other minima, and the lowest that it reached in that way led DFT to the form that counts. Such a search can miss a still lower one. Six further starting structures for DFT had a new bond or two between the vacancy's anions. Those gave no clearly lower form. Also relaxed: the same site from its first guess, 0.41 eV higher (its largest move is O's 0.20 Å); the same site from a starting structure with bonded anions, 1.95 eV higher (its largest move is O's 0.44 Å and its shortest new contact is O–O at 1.59 Å)."]}, "run_times": {"this_property": ["The learned potential PET-OMat, relaxations of a supercell with a vacancy (95 atoms, 1 defect position): 2.8 min on 16 vCPUs (AMD EPYC).", "r²SCAN relaxation in a fixed cell, 17 runs (2×2×2 k-mesh): from 21 s (95 atoms, 5 steps) to 3.8 min (95 atoms, spin-polarised, 11 steps) on 16 vCPUs (AMD EPYC), summing to 22 min.", "r²SCAN single point, 33 runs (95 atoms, spin-polarised): from 26 s (2×2×2 k-mesh) to 2.9 min (3×3×3 k-mesh) on 16 vCPUs (AMD EPYC), summing to 31 min.", "r²SCAN single point, 2 runs (12 atoms): 5 s (4×4×4 k-mesh) and 8 s (6×6×6 k-mesh) on 4 vCPUs (AMD EPYC).", "Together these used 15 vCPU-hours.", "Its runs, timed or not, include those on the perfect crystal, but not any shared ones behind its element's energy."]}}